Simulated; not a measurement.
{"formula": "Rb6NbP4", "space_group": "P6_3mc", "property": "relaxed structure and formation energy", "method": {"name": "r²SCAN+rVV10", "program": "dft", "known_error": "On compounds with a large volume per atom in our tests, it missed measured formation enthalpies by 0.06 eV per atom and volumes by 1.7% on average. Its competing phases and elements may have used any of our builds. Put on one zero, their energies agreed within 0.13 meV per atom in nine of ten, but about one magnetic run in fifty ended in another state."}, "notes": ["A learned potential took the relaxation's first steps, and DFT finished it. No distortion of lower symmetry was looked for, except any that an order of spins or orbitals brings, so the crystal may be unstable against one.", "The hull is built from a list of measured and predicted phases of these elements, in the same method. Most of those were relaxed by a learned potential and then loosely by DFT, which in a few left the potential's cell as it was.", "In our tests the cohesive energies of 22 transition metals missed by 0.4 eV per atom on average, and a compound carries its elements' errors in proportion.", "The states at the Fermi level are averaged over about 0.1 eV.", "A label such as Rb1 counts that element's sites, in the structure's order.", "The formation energy is relative to bcc Rb, bcc Nb and black P (measured enthalpies usually start from red P or else from white P, which lies higher).", "Our list of phases has no other structure of this formula, so none was compared.", "r²SCAN+rVV10 can give a metal moments that are too large, or that the real one lacks, and can choose the wrong order."], "caution": "Some of these results are doubtful; see the notes after them.", "values": {"formation_energy_eV_per_atom": -0.545, "energy_above_hull_meV_per_atom": 34, "cohesive_energy_eV_per_atom": 2.9, "band_gap_eV": 0.0, "states_at_fermi_level_per_eV_per_atom": 1.0, "unenhanced_sommerfeld_coefficient_mJ_per_K2_per_mol_of_atoms": 2.35, "density_g_per_cm3": 3.08, "volume_Å3_per_atom": 35.78, "magnetic_order": "ferromagnetic", "kind_of_order_is_decided_in_this_method": false, "net_moment_μB_per_formula_unit": 1.0, "dimensions_of_bonding": 3, "is_polar": true, "nearest_neighbours_Å": {"Nb–P": 2.39, "Rb–P": 3.39}, "neighbours": {"Rb1": "4 P (1 at 3.39, 1 at 3.42 and 2 at 3.46 Å) [RbP₄, with angles of 70, 103, 110 and 139°]", "Rb2": "6 P at 3.46 to 3.92 Å, 1 Nb at 3.72 Å and 2 Rb at 3.85 Å", "Nb": "4 P (1 at 2.39 and 3 at 2.41 Å) [NbP₄ tetrahedron]", "P1": "1 Nb at 2.39 Å and 9 Rb (3 at 3.42, 3 at 3.59 and 3 at 3.92 Å)", "P2": "1 Nb at 2.41 Å and 7 Rb (1 at 3.39, 4 at 3.46 and 2 at 3.56 Å)"}, "lowest_mixture_of_other_formulas": [{"formula": "Rb7NbP4", "space_group": "Pmn2_1", "share_of_atoms": 0.755, "formation_energy_eV_per_atom": -0.553, "structure_is_by_analogy": true}, {"formula": "Rb5P4", "space_group": "C2/m", "share_of_atoms": 0.189, "formation_energy_eV_per_atom": -0.521, "structure_is_by_analogy": true}, {"formula": "NbP", "space_group": "I4_1md", "share_of_atoms": 0.056, "formation_energy_eV_per_atom": -1.126, "structure_is_from": "the Materials Project"}], "energy_above_that_mixture_meV_per_atom": 34}, "structure": {"cell": {"a": 10.453, "c": 8.319}, "sites": [["Rb", "6c", 0.1447, 0.8553, 0], ["Rb", "6c", 0.4668, 0.5332, 0.3117], ["Nb", "2b", "1/3", "2/3", 0.7058], ["P", "2b", "1/3", "2/3", 0.9926], ["P", "6c", 0.2067, 0.7933, 0.6158]], "relaxed_in": "r²SCAN+rVV10", "before_relaxation": {"source": "a calculated one from the Alexandria database", "space_group": "P6_3mc", "cell": {"a": 10.58, "c": 8.462}, "sites": [["Rb", "6c", 0.1451, 0.8549, 0], ["Rb", "6c", 0.4667, 0.5333, 0.3175], ["Nb", "2b", "1/3", "2/3", 0.7099], ["P", "2b", "1/3", "2/3", 0.9943], ["P", "6c", 0.2072, 0.7928, 0.6208]]}}, "notes_on_the_results": {"notes": ["A rougher run with slight opposed spins ended close enough in energy to parallel spins that those may not be the lowest, so the kind of order isn't decided.", "Its Fermi level lies about 0.2 eV below a gap of about 0.9 eV, with 2 holes between them for every 22 atoms."]}, "run_times": {"relaxation_and_ground_state": ["The learned potential PET-MAD, first guess at the structure, which DFT may not use (22 atoms): 10 s on 4 vCPUs (AMD EPYC).", "r²SCAN+rVV10 single point, 11 runs: from 11 s (22 atoms, 80 k-points, light settings) to 4.2 min (44 atoms, 40 k-points, spin-polarised, light settings) on 16 vCPUs (Intel Xeon), summing to 9.8 min.", "r²SCAN+rVV10 relaxation, 3 runs (22 atoms): from 44 s (150 k-points, spin-polarised, 2 steps) to 72 s (150 k-points, 4 steps) on 16 vCPUs (Intel Xeon), summing to 3.0 min.", "r²SCAN+rVV10 single point with band energies, 2 runs (22 atoms, 150 k-points, spin-polarised): 54 s (bands at 18 k-points) and 59 s (bands at 60 k-points) on 16 vCPUs (Intel Xeon).", "Together these used 3.9 vCPU-hours."]}}